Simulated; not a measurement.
{"formula": "Zr2Fe7", "space_group": "C2/m", "property": "Bader charges", "method": {"name": "r²SCAN, with Bader's analysis of the density", "program": "our DFT code", "known_error": "In our tests on over 100 crystals, our DFT code's and VASP's mean charges of an element differed by 0.01 e in the median, and by about 0.3 e at most, in perchlorates, where our DFT code's match a calculation with all the electrons."}, "notes": ["Sites are numbered by element in the order of the structure's list, and are given only where an element's atoms differ by 0.05 e or more.", "A Bader charge is not an oxidation state: in a salt it's usually smaller, and in an alloy it also counts how the atoms share the space.", "Our own script averages the atoms' charges, and gives any maximum of the density on a bond between two like atoms of a non-metal or metalloid to those atoms.", "Electrons between the atoms, as in an electride, count as an atom's unless the density has a maximum there.", "The remaining notes are on the crystal's structure and ground state.", "r²SCAN puts the magnetic metals Cr, Fe and Co too low in energy beside many of their compounds, so one that has been made can seem unstable, most of all where that element is among its competing phases.", "r²SCAN can give a metal moments that are too large, or that the real one lacks, and can choose the wrong order."], "values": {"mean_charges_e": {"Zr": 1.45, "Fe": -0.42}, "charges_of_unlike_sites_e": {"Fe1": -0.45, "Fe2": -0.43, "Fe3": -0.4}, "mean_basin_volumes_Å3": {"Zr": 14.0, "Fe": 14.0}}, "structure": {"cell": {"a": 4.853, "b": 8.469, "c": 6.354, "beta": 105.22}, "sites": [["Zr", "4i", 0.0904, 0, 0.2599], ["Fe", "2b", 0, 0.5, 0], ["Fe", "4e", 0.25, 0.25, 0], ["Fe", "8j", 0.1184, 0.3334, 0.3449]], "relaxed_in": "r²SCAN", "starting_structure": "a calculated one from the Open Quantum Materials Database"}, "ground_state": {"method": "r²SCAN", "program": "our DFT code", "energy_above_hull_meV_per_atom": 29, "magnetic_order": "ferrimagnetic"}, "notes_on_the_results": {"notes": ["The remaining notes are on the crystal's structure and ground state.", "The crystal's relaxation began in space group C2/m with 18 atoms in the primitive cell, and ended within 0.03 Å of a smaller cell in that group."]}, "run_times": {"this_property": ["Our DFT code, r²SCAN single point with Bader charges (18 atoms, 360 k-points, spin-polarised): 2.8 min on 16 vCPUs (Intel Xeon)."]}}